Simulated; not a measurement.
{"fragment": "CH3CH2CH2N(CH3)CH3", "formula": "C5H13N", "face": "NiSi(010)", "about": "Part of a network of reactions for the thermal atomic layer deposition of NiSi on itself. The slab was cut from the crystal at rev-vdW-DF2's lattice (a = 5.156, b = 3.364, c = 5.600 Å), and is 6.7 Å thick, with its lowest 40% of atoms held and Ni and Si outermost. In rev-vdW-DF2 its surface energy is 16% above that of the lowest face that was tried, (111), at chemical potentials midway between those of the film's equilibria with its two neighbouring solids. In rev-vdW-DF2's tests of this slab with Cl, CO and an adatom, a finer k-mesh than the energies' moved an energy of adsorption by up to 0.01 eV (0.9%), a wider cell (where the site was the same) by 0.05 eV (3.9%), and more held layers by 0.03 eV (2.3%), where the percentages are of those energies' mean size. Large adsorbates in the wide cell also shift the top atoms sideways, by up to 0.5 Å, which those tests don't cover. ", "method": "Plane-wave PAW DFT. rev-vdW-DF2 made the structures and vibrations, from starts that learned potentials proposed, and r²SCAN+rVV10, optB88-vdW and RPBE are single points on those structures. optB88-vdW is close kin to rev-vdW-DF2, so their agreement shows little, and RPBE has no dispersion, so it binds large fragments too weakly. A star marks what is adsorbed. Each fragment is alone in its cell on a clean face, where a film that grows is crowded and rough. Energies are electronic, with no zero-point energy unless they say so. The slab is Ni40Si40, with its lowest 32 atoms held, in a cell of 1.16 nm² by 25 Å, with a dipole correction. Its k-mesh is 2×2 shifted for structures and 3×3 shifted for energies, which are extrapolated from a Gaussian smearing of 0.2 eV. Each energy had a search for lower electronic states. rev-vdW-DF2's also tested for a magnet, and the other methods have spin only where it found one. Free molecules and solids were relaxed in rev-vdW-DF2 too, in cells and meshes of their own, and each method has one cutoff for them and the slab. Atoms count as bonded within 1.22 times the sum of their covalent radii plus 0.1 Å, and hollows of different stacking aren't told apart. Wavenumbers are with the slab held still, so by the reduced mass the stretch of a bond to one of its atoms is too low, by up to about half where that atom is much the lighter.", "search": "The learned potential PET-MAD relaxed 112 starts, which were made by docking it at random sites. It then tried 96 changes to the lowest. Another learned potential relaxed 144 more starts. DFT relaxed 5 of the proposed structures.", "known_errors": ["Against 9 binding energies of H, O and small molecules on Ru, Rh and Ir, derived from measurements, the mean absolute error was 0.33 eV (29% of the mean size) in rev-vdW-DF2, 0.49 (43%) in r²SCAN+rVV10, 0.33 (29%) in optB88-vdW and 0.29 (25%) in RPBE. In rev-vdW-DF2, all of them were too strong. RPBE's error is mostly that of NH₃ and two alkanes, which it binds too weakly or not at all. In rev-vdW-DF2, 7 differences between them of over 0.2 eV (0.61 on average) were 25% off, and 100% had the right sign. So rev-vdW-DF2 missed our pass mark (0.2 eV and 25%, with differences under 50% off and 85% right in sign). Trends between faces are barely tested. No measured case had a halogen, a precursor or a large ligand, or was on Mo or a compound.", "A random 75 early fragments were searched again, about three times as hard and from another seed. In rev-vdW-DF2 that found a state over 0.1 eV lower (3% of a mean formation energy) in 6 of them, by at most 0.8 eV. The larger ones among them had had about 50 to 65 starts on PET-MAD, where later ones have 112."], "adsorption_energy_eV": {"reaction": "CH3CH2CH2N(CH3)CH3(g) → CH3CH2CH2N(CH3)CH3*", "rev-vdW-DF2": -1.28, "r²SCAN+rVV10": -1.52, "optB88-vdW": -1.35, "RPBE": 0.06, "range": "1.58 eV, 150% of their mean size (0.24 eV without RPBE)", "signs": "differ, but only by RPBE's"}, "formation_energy_eV": {"reaction": "5 CH4(g) + NH3(g) → CH3CH2CH2N(CH3)CH3* + 5 H2(g)", "rev-vdW-DF2": 2.56, "r²SCAN+rVV10": 2.82, "optB88-vdW": 2.48, "RPBE": 4.82, "range": "2.34 eV, 74% of their mean size (0.34 eV without RPBE)", "signs": "agree"}, "desorption": {"about": "Whole, by detailed balance with an ideal gas, assuming that every collision sticks with no barrier, on 15 sites a nm². It may react sooner. The adsorbate's atoms vibrate harmonically on a rigid slab, with imaginary modes and those under 50 cm⁻¹ raised to that, which understates the entropy of what is loosely bound.", "°C": [200, 300, 400], "rev-vdW-DF2_zero_point_change_on_adsorbing_eV": 0.05, "free_energy_of_adsorption_at_10_Pa_eV": {"rev-vdW-DF2": [0.13, 0.41, 0.68], "r²SCAN+rVV10": [-0.11, 0.17, 0.45], "optB88-vdW": [0.07, 0.34, 0.62]}, "log10_rate_constant_per_s": {"rev-vdW-DF2": [5.3, 7.5, 9.0], "r²SCAN+rVV10": [2.8, 5.4, 7.2], "optB88-vdW": [4.6, 6.9, 8.5], "range": [2.5, 2.1, 1.8]}, "unbound_at_this_structure_or_too_weakly_bound_for_a_rate_in": ["RPBE"]}, "in_rev-vdW-DF2": {"bonded": "N to 1 Si", "bonds_to_the_slab_Å": {"N11–Si(s)": [2.12]}, "own_bonds_Å": {"C1–C5": 1.53, "C5–C8": 1.52, "C8–N11": 1.51, "N11–C12": 1.49, "N11–C16": 1.49}, "bader_charge_e": -0.05, "bader_charges_e": {"C1": 0.03, "C5": 0.04, "C8": 0.26, "N11": -1.08, "C12": 0.27, "C16": 0.26}, "work_function_eV": {"clean": 5.01, "with_it": 3.77}, "largest_move_of_a_slab_atom_Å": 0.15, "wavenumbers_cm-1": "41 73 90 102 109 152 186 224 231 245 272 302 346 418 477 481 721 795 863 899 946 987 1033 1064 1079 1095 1159 1175 1201 1245 1289 1304 1355 1369 1378 1402 1410 1414 1421 1427 1435 1439 1446 1451 2850 2902 2908 2913 2934 2950 2969 2976 2986 2998 3009 3015 3028", "poses_and_their_eV_above_it_on_the_structures_mesh": [["N to 1 Si", 0.0], ["N to 1 Si", 0.02]], "structure_Å": "C1 0.00 0.00 3.63; H2 -0.01 -0.28 4.69; H3 0.15 1.09 3.56; H4 -0.99 -0.22 3.20; C5 1.10 -0.74 2.87; H6 2.09 -0.46 3.28; H7 1.10 -0.41 1.81; C8 0.88 -2.24 2.94; H9 -0.12 -2.49 2.54; H10 0.92 -2.58 3.99; N11 1.86 -3.10 2.18; C12 3.25 -2.80 2.59; H13 3.54 -1.79 2.27; H14 3.34 -2.88 3.69; H15 3.93 -3.52 2.11; C16 1.56 -4.51 2.55; H17 0.52 -4.75 2.27; H18 1.69 -4.63 3.64; H19 2.24 -5.19 2.03; Si(s) 1.48 -2.89 0.10"}, "run_times": ["a search for a fragment's poses with the learned potential PET-MAD (99 atoms): 833 s on 16 vCPUs (AMD EPYC).", "relaxations with a learned potential, and not DFT (99 atoms): 24 s on one shared H100.", "rev-vdW-DF2 relaxation of a slab, 6 runs (80 to 99 atoms): 40 to 581 s each on 16 vCPUs (AMD EPYC, Intel Xeon).", "rev-vdW-DF2 single point on a slab, with a search for lower electronic states, 3 runs (80 to 99 atoms): 38 to 787 s each on 16 vCPUs (Intel Xeon).", "r²SCAN+rVV10 single point on a slab, with a search for lower electronic states, 2 runs (80 to 99 atoms): 158 to 477 s each on 16 vCPUs (AMD EPYC, Intel Xeon).", "optB88-vdW single point on a slab, with a search for lower electronic states, 2 runs (80 to 99 atoms): 35 to 67 s each on 16 vCPUs (AMD EPYC).", "RPBE single point on a slab, with a search for lower electronic states, 2 runs (80 to 99 atoms): 28 to 254 s each on 16 vCPUs (AMD EPYC, Intel Xeon).", "rev-vdW-DF2 force constants of an adsorbate by finite differences in the DFT code, 4 runs (99 atoms): 442 to 853 s each on 16 vCPUs (AMD EPYC, Intel Xeon)."]}